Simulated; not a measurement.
{"material": "amorphous Sn₇₄Si₁₀Al₉W₇ oxide", "nominal_atomic_percent": {"Al": 2.98, "O": 66.94, "Si": 3.31, "Sn": 24.46, "W": 2.31}, "how_its_cells_were_made": "The learned potential PET-MAD-S 1.6 cooled 6 melts of about 99 atoms (starting temperature 3200 to 3700 K) at 70 to 82 K/ps, with its pressure corrected to DFT's, to 45% of their starting temperature, and then to 300 K in a few ps. VASP, in r²SCAN+rVV10 without spin, then relaxed each glass's atoms and volume at 0 K. Springs kept the hot anions from pairing. So fast a quench leaves more disorder than a real glass has, and the composition may really crystallise or unmix.", "cell": "Number 1 of 6. One cell's values scatter about the glass's.", "atoms_in_the_cell": {"Al": 4, "O": 68, "Si": 3, "Sn": 25, "W": 2}, "structure": {"method": "A learned potential's quench, last relaxed in r²SCAN+rVV10 by our DFT code.", "cubic_cell_side_angstrom": 10.964, "positions_angstrom": {"Al": [[7.04, 3.53, 10.14], [0.85, 9.36, 8.71], [1.43, 4.28, 8.37], [8.98, 4.09, 8.26]], "O": [[2.83, 8.67, 10.96], [2.77, 4.83, 9.36], [10.33, 10.55, 8.45], [10.27, 9.29, 1.93], [8.43, 1.83, 2.1], [8.68, 7.05, 4.64], [8.69, 0.64, 6.12], [4.23, 3.09, 7.53], [3.45, 6.13, 1.06], [1.22, 5.12, 6.89], [4.31, 7.14, 9.15], [0.08, 0.92, 1.52], [3.0, 1.89, 2.97], [10.89, 4.88, 9.04], [6.94, 7.04, 8.41], [7.59, 1.83, 10.43], [0.95, 6.26, 0.31], [5.52, 1.04, 6.49], [6.46, 5.78, 5.98], [2.77, 0.07, 1.04], [7.83, 10.21, 3.07], [9.16, 5.52, 7.24], [2.49, 5.68, 3.99], [4.35, 1.21, 9.33], [8.5, 4.53, 9.9], [3.04, 8.66, 5.01], [7.37, 8.76, 10.61], [4.31, 8.22, 2.58], [0.38, 7.02, 5.55], [10.34, 3.63, 0.85], [3.04, 1.15, 5.87], [9.91, 4.22, 5.01], [7.73, 8.98, 6.08], [1.93, 2.63, 8.39], [9.73, 7.18, 9.8], [1.4, 7.59, 8.67], [1.96, 4.07, 2.01], [1.72, 3.3, 4.73], [9.51, 8.03, 7.46], [5.26, 3.76, 9.95], [5.59, 8.32, 4.82], [1.47, 8.07, 2.72], [5.05, 4.89, 3.24], [1.36, 10.5, 3.57], [10.87, 5.64, 3.09], [7.7, 4.12, 3.31], [10.46, 1.57, 3.94], [4.56, 10.51, 3.75], [5.28, 9.48, 9.51], [7.42, 10.89, 8.42], [4.63, 3.17, 5.06], [6.99, 3.88, 0.92], [5.84, 2.2, 2.69], [0.73, 9.38, 6.77], [10.11, 9.59, 4.65], [8.83, 10.68, 0.18], [7.59, 2.81, 5.64], [0.4, 1.2, 6.25], [6.0, 6.59, 0.17], [7.01, 7.0, 2.77], [9.17, 6.62, 1.26], [5.33, 0.06, 0.56], [9.9, 2.69, 7.67], [7.32, 3.25, 8.27], [2.87, 2.58, 10.93], [0.1, 1.87, 10.13], [0.34, 9.32, 10.55], [2.04, 10.69, 8.93]], "Si": [[7.21, 2.92, 2.16], [4.29, 2.03, 6.26], [4.31, 8.92, 4.06]], "Sn": [[1.1, 8.78, 4.82], [6.37, 4.22, 4.87], [3.31, 3.83, 3.55], [10.91, 6.63, 7.62], [1.16, 2.57, 0.95], [1.33, 9.6, 1.38], [4.5, 0.74, 2.25], [10.04, 5.46, 10.82], [5.19, 6.54, 2.05], [9.71, 10.87, 3.08], [2.62, 6.76, 10.17], [7.38, 8.62, 4.11], [3.61, 10.44, 10.21], [0.53, 1.23, 8.26], [7.92, 6.98, 6.61], [9.6, 9.86, 6.63], [9.43, 8.66, 0.13], [1.57, 1.27, 4.57], [7.22, 1.5, 7.27], [1.68, 6.15, 2.17], [9.42, 1.66, 0.33], [0.72, 5.1, 4.93], [6.97, 10.79, 10.31], [8.84, 5.86, 3.06], [9.67, 2.38, 5.62]], "W": [[5.94, 7.68, 9.71], [3.8, 2.95, 9.36]]}}, "density": {"method": "The volume that VASP's r²SCAN+rVV10 gave after the learned potential's quench.", "known_error": "It was 4% from the measured density (root mean square) in 45 oxide glasses and dense films.", "g_per_cm3": 5.82}, "thermal_conductivity": {"method": "Calculated by the harmonic theory of Allen and Feldman, in r²SCAN+rVV10 without spin, by our plane-wave PAW DFT code. That relaxed the cell's atoms again at its volume, to 0.003 eV/Å, and found its force constants by perturbation theory, at 500 eV and Γ. They were interpolated to 4×4×4 wavevectors, with the long-ranged forces of the Born charges. A mode's diffusivity sums its couplings to the others by the heat flux, and we gave that sum's delta function a Gaussian's standard deviation of 1.2 meV, which is four spacings of the lower half of the modes. The modes have Bose–Einstein statistics, and the structure is frozen at every temperature. Anharmonicity, the long free paths of sound waves, any electrons' heat and a film's interfaces are left out.", "known_error": "It usually reads low, and it failed its check on films. For about 55 bulk oxide glasses at room temperature, it gave a median 0.8 of the measured value, and 0.65 to 1.1 for eight in ten. About a quarter of those were measured as diffusivities, which we multiplied by our own heat capacities. For 19 oxide and nitride films the median was 0.8 too, but that range was 0.5 to 1.6, and it predicted the changes between one laboratory's films no better than assuming none. In–Zn and In–Ga–Zn oxides read 0.45 to 0.75, and no oxide of Hf or Zr could be checked. Other temperatures are nearly unchecked, and the cold values can be much lower still, as Si₃N₄'s was at 100 K.", "at_300_k_w_per_m_k": 0.721, "along_x_y_and_z_at_300_k_w_per_m_k": [0.748, 0.704, 0.71], "by_temperature_w_per_m_k": {"100 K": 0.386, "150 K": 0.518, "200 K": 0.61, "250 K": 0.675, "300 K": 0.721, "400 K": 0.779, "500 K": 0.811, "600 K": 0.83}}, "dielectric_response": {"method": "Perturbation theory in r²SCAN+rVV10 by our DFT code, on a shifted 2×2×2 mesh, with the ions' part from the harmonic modes at Γ. One soft mode can dominate that part in a cell.", "known_error": "These weren't themselves checked against measurements. In 356 oxide cells both constants were a median 2% above those of a method in VASP, whose static constant erred by about 25% against measured oxides. That one was 1.6 to 1.8 times too high for five of nine films with much La or Zr, and only 0.4 to 0.6 of the four highest measured constants, those of Nb₂O₅, SrTa₂O₆, LaLuO₃ and a bismuth borate.", "electronic_dielectric_constant": 3.89, "static_dielectric_constant": 13.0, "mean_born_charges_e": {"Al": 2.93, "O": -2.01, "Si": 3.47, "Sn": 4.12, "W": 5.87}}, "run_times": ["r²SCAN+rVV10 relaxation, perturbation theory with a field and Allen–Feldman sums in our DFT code (102 atoms): 650 s on 16 vCPUs (AMD EPYC)."]}